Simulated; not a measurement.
{"fragment": "AlH3(N(CH3)3)", "formula": "AlC3H12N", "covered_by": "Cl*, 6 in the cell, or 5.9 a nm²", "face": "Ru(0001)", "about": "Part of a network of reactions for the thermal atomic layer deposition of Ru on itself. The slab was cut from the crystal at rev-vdW-DF2's lattice (a = 2.711, c = 4.276 Å), and is 6.4 Å thick, with its lowest 50% of atoms held. In rev-vdW-DF2's tests of this slab with Cl, CO and an adatom, a finer k-mesh than the energies' moved an energy of adsorption by up to 0.01 eV (0.5%), a wider cell (where the site was the same) by 0.01 eV (0.6%), and more held layers by 0.07 eV (3.3%), where the percentages are of those energies' mean size.", "method": "Plane-wave PAW DFT in our DFT code. rev-vdW-DF2 made the structures and vibrations, from starts that learned potentials proposed, and r²SCAN+rVV10, optB88-vdW and RPBE are single points on those structures. optB88-vdW is close kin to rev-vdW-DF2, so their agreement shows little. RPBE has no dispersion, so it binds large fragments too weakly, to the slab and to each other. A star marks what is adsorbed. Energies are electronic, with no zero-point energy unless they say so. PET-MAD ran with D3 dispersion. The slab is Ru64, with its lowest 32 atoms held, in a cell of 1.02 nm² by 25 Å, with a dipole correction. Its k-mesh is 2×2 shifted for structures and 3×3 shifted for energies, which are extrapolated from a Gaussian smearing of 0.2 eV. Each energy had a search for lower electronic states. rev-vdW-DF2's also tested for a magnet, and the other methods have spin only where it found one. In a bond or a structure the slab's atoms are marked (s) and the layer's (l), and z is from the slab's highest atom under the layer alone. Atoms count as bonded within 1.22 times the sum of their covalent radii plus 0.1 Å, and hollows of different stacking aren't told apart. Wavenumbers are with the slab held still, so by the reduced mass the stretch of a bond to one of its atoms is too low, by up to about half where that atom is much the lighter. The layer is held still too, so the stretch of a heavy atom's bond to one of its light atoms can be several times too low. The layer's copies are spectators, and whatever the equation names is added to them. Every structure has that same count, which stay whole on the slab but are arranged anew, and its energy is taken against the layer alone, as its own search arranged it, which needn't be the lowest way. What is added can squeeze the spectators into the rest of a small cell, which can cost more than on a wide face at this coverage. Only a metal atom that is added, bare or in a complex, may bond to spectators, and not if one of its ligands is their like. Any other bond to one counts as another species, and so as another step. Whether such a layer would form, or last at a process's temperature, isn't tested here.", "the_layer_alone_in_rev-vdW-DF2": {"copies_by_their_bonds": {"Cl to 3 Ru": 4, "Cl to 2 Ru": 2}}, "known_errors": ["Against 9 binding energies of H, O and small molecules on Ru, Rh and Ir, derived from measurements, the mean absolute error was 0.33 eV (29% of the mean size) in rev-vdW-DF2, 0.49 (43%) in r²SCAN+rVV10, 0.33 (29%) in optB88-vdW and 0.29 (25%) in RPBE. In rev-vdW-DF2, all of them were too strong. RPBE's error is mostly that of NH₃ and two alkanes, which it binds too weakly or not at all. In rev-vdW-DF2, 7 differences between them of over 0.2 eV (0.61 on average) were 25% off, and 100% had the right sign. So rev-vdW-DF2 missed our pass mark (0.2 eV and 25%, with differences under 50% off and 85% right in sign). Trends between faces are barely tested. No measured case had a halogen, a precursor or a large ligand, or was on Mo or a compound.", "In all 26 whole reactions that were checked against tabulated enthalpies (of metal halides, carbonyls and RuO₄), all four methods put the way from the gaseous precursor to the film too far uphill, by a mean 1.6 to 1.9 eV a molecule (47% to 57% of the mean size). Their spread doesn't show this error, and how it's shared among the steps is unknown.", "That check is of clean faces. Among spectators only two values were checked, water's binding among O on Ru and CO's barrier to burning among O on Rh (with 0.44 of a layer, against the measured 0.5), and the mean absolute error was 0.18 eV (20% of the mean size) in rev-vdW-DF2, 0.33 (37%) in r²SCAN+rVV10, 0.18 (21%) in optB88-vdW and 0.27 (30%) in RPBE. These are too few for a pass.", "A lower arrangement may exist. A fragment that is no step's reactant has seldom had such a start.", "Of 161 random states and tops on covered faces, a search twice as long from another seed found one lower by over 0.1 eV for 29 (18%), by 1.12 eV at most, and only a higher one for 25. It found one for 1 of the 2 that had none.", "In 14 random cases with no spin in the narrower cells, VASP's r²SCAN+rVV10 gave the saddles' heights over their two ends within 0.008 eV of this program's on average (1.0% of their mean size), and 0.04 eV at worst."], "search": "The learned potential PET-MAD relaxed 56 starts, and then 32 changes to the lowest. The starts brought the free molecule down onto the layer or into a hole in it, or took its poses from the clean face, so a lower form may lie behind a barrier. Some were set aside, as it broke up (1 start). Another learned potential relaxed the lowest again. DFT relaxed 4 of the proposed structures.", "reaction": "AlH3(N(CH3)3)(g) → AlH3(N(CH3)3)*", "its_energy_eV": {"covered": {"rev-vdW-DF2": -3.48, "r²SCAN+rVV10": -3.97, "optB88-vdW": -3.47, "RPBE": -2.13, "range": "1.84 eV, 56% of their mean size (0.50 eV without RPBE)", "signs": "agree"}, "clean": {"rev-vdW-DF2": -4.16, "r²SCAN+rVV10": -4.76, "optB88-vdW": -3.97, "RPBE": -3.03}}, "rise_from_the_clean_face_eV": {"rev-vdW-DF2": 0.68, "r²SCAN+rVV10": 0.79, "optB88-vdW": 0.5, "RPBE": 0.9, "range": "0.40 eV, 56% of their mean size (0.29 eV without RPBE)", "signs": "agree"}, "entrance": "PET-MAD pressed the molecule through the layer onto the slab and lifted it off in several ways, and DFT relaxed only the highest point of the lowest one or two, with the height of its centre held and springs that keep its bonds from stretching far, which can raise it. A point whose layer then moved by over 0.8 Å is passed over, so the easiest way in may be lower. It lay 2.5 Å from the slab, and at -0.72 eV against the free molecule in rev-vdW-DF2. So no clear barrier over the gas was seen, but the potential may hide one further in. In rev-vdW-DF2 it takes 0.8 eV/Å to hold it there, so it's on a steep slope, and the top lies elsewhere. The layer moved by up to 0.6 Å in that relaxation, so a point further in may lie higher.", "in_rev-vdW-DF2": {"bonded": "Al to 3 Ru; H to 1 Ru (×3)", "bonded_on_the_clean_face": "Al to 3 Ru; H to 1 Ru (×3)", "bonds_to_the_slab_Å": {"Al1–Ru(s)": [2.47, 2.47, 2.48], "H15–Ru(s)": [1.7], "H16–Ru(s)": [1.72], "H17–Ru(s)": [1.72]}, "own_bonds_Å": {"Al1–N6": 1.99, "C2–N6": 1.49, "N6–C7": 1.49, "N6–C11": 1.49, "Al1–H15": 1.87, "Al1–H16": 1.84, "Al1–H17": 1.83}, "bader_charge_e": 0.88, "bader_charges_e": {"Al1": 2.18, "C2": 0.27, "N6": -1.16, "C7": 0.28, "C11": 0.27}, "work_function_eV": {"the_layer_alone": 5.26, "with_it": 3.67}, "wavenumbers_cm-1": "61 63 86 152 159 163 240 263 274 290 299 401 412 416 439 463 472 554 798 862 922 937 967 973 1034 1085 1089 1218 1219 1230 1395 1400 1424 1427 1430 1437 1455 1456 1460 1577 1604 1703 2937 2938 2942 3021 3021 3029 3045 3047 3055", "to_the_nearest_spectators_Å": ["H4–Cl(l) 2.92", "H13–Cl(l) 3.13", "Al1–Cl(l) 3.62"], "structure_Å": "Al1 0.00 0.00 1.89; C2 -0.33 -1.51 4.27; H3 0.61 -2.02 4.01; H4 -1.16 -2.00 3.75; H5 -0.49 -1.57 5.36; N6 -0.25 -0.08 3.86; C7 0.87 0.59 4.59; H8 0.69 0.52 5.67; H9 1.81 0.09 4.33; H10 0.93 1.64 4.28; C11 -1.54 0.61 4.19; H12 -1.48 1.66 3.87; H13 -2.36 0.12 3.66; H14 -1.71 0.56 5.28; H15 -1.61 -0.93 1.69; H16 -0.06 1.83 1.73; H17 1.56 -0.96 1.74; Ru(s) -1.41 -0.82 0.01; Ru(s) 0.00 1.62 0.02; Ru(s) 1.41 -0.83 0.03; Cl(l) -0.49 -4.29 2.07; Cl(l) -3.98 2.21 1.97; Cl(l) 3.07 1.86 2.33"}, "doubts": ["Some of these results are doubtful; see the notes after them."], "notes_on_the_results": {"doubts": ["On PET-MAD 41 of 112 starts of AlH3(N(CH3)3)* on the clean face broke up, so it may split as it lands. Its state is only the lowest that stayed whole."]}, "run_times": ["a search for a fragment's layers with the learned potential PET-MAD (77 atoms): 969 s on 16 vCPUs (AMD EPYC).", "anneals by molecular dynamics, and relaxations with a learned potential, and not DFT (70 atoms): 92 s on one shared H100.", "relaxations with a learned potential, and not DFT, 2 runs (70 to 87 atoms): 1 to 2 s each on one shared H100.", "rev-vdW-DF2 relaxation of a slab in our DFT code, 8 runs (70 to 87 atoms): 33 to 357 s each on 16 vCPUs (AMD EPYC, Intel Xeon).", "rev-vdW-DF2 single point on a slab in our DFT code, with a search for lower electronic states, 7 runs (70 to 87 atoms): 26 to 716 s each on 16 vCPUs (AMD EPYC, Intel Xeon).", "a search for a fragment's poses with the learned potential PET-MAD (81 atoms): 772 s on 16 vCPUs (AMD EPYC).", "a search for a fragment's poses among spectators with the learned potential PET-MAD (87 atoms): 882 s on 16 vCPUs (Intel Xeon).", "r²SCAN+rVV10 single point on a slab in our DFT code, with a search for lower electronic states, 4 runs (70 to 87 atoms): 141 to 221 s each on 16 vCPUs (AMD EPYC).", "optB88-vdW single point on a slab in our DFT code, with a search for lower electronic states, 4 runs (70 to 87 atoms): 41 to 119 s each on 16 vCPUs (AMD EPYC, Intel Xeon).", "RPBE single point on a slab in our DFT code, with a search for lower electronic states, 4 runs (70 to 87 atoms): 38 to 90 s each on 16 vCPUs (AMD EPYC, Intel Xeon).", "rev-vdW-DF2 force constants of an adsorbate by finite differences in our DFT code, 3 runs (87 atoms): 774 to 1,366 s each on 16 vCPUs (Intel Xeon).", "rev-vdW-DF2 relaxation with a molecule's height held in our DFT code, with the learned potential PET-MAD choosing the steps, 2 runs (87 atoms): 151 to 164 s each on 16 vCPUs (AMD EPYC, Intel Xeon)."]}